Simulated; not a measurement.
{"formula": "Y12Ni6Sb", "space_group": "Im-3", "property": "Bader charges", "method": {"name": "r²SCAN, with Bader's analysis of the density", "program": "our DFT code", "known_error": "In our tests on over 100 crystals, our DFT code's and VASP's mean charges of an element differed by 0.01 e in the median, and by about 0.3 e at most, in perchlorates, where our DFT code's match a calculation with all the electrons."}, "notes": ["A Bader charge is not an oxidation state: in a salt it's usually smaller, and in an alloy it also counts how the atoms share the space.", "Our own script averages the atoms' charges, and gives any maximum of the density on a bond between two like atoms of a non-metal or metalloid to those atoms.", "Electrons between the atoms, as in an electride, count as an atom's unless the density has a maximum there.", "The values leave out spin–orbit coupling."], "caution": "Some of these results are doubtful; see the notes after them.", "structure": {"cell": {"a": 9.74}, "sites": [["Y", "24g", 0, 0.1891, 0.3064], ["Ni", "12e", 0.1214, 0, 0.5], ["Sb", "2a", 0, 0, 0]], "relaxed_in": "r²SCAN", "starting_structure": "a calculated one from the Alexandria database"}, "values": {"mean_charges_e": {"Y": null, "Ni": -1.91, "Sb": -2.15}, "mean_basin_volumes_Å3": {"Y": 20.3, "Ni": 26.3, "Sb": 47.1}, "electrons_outside_the_atoms_per_formula_unit": null}, "ground_state": {"method": "r²SCAN", "program": "our DFT code", "energy_above_hull_meV_per_atom": 0, "magnetic_order": "ferromagnetic", "kind_of_order_is_decided_in_this_method": false}, "notes_on_the_results": {"notes": ["The density has maxima away from the nuclei, whose 1.32 electrons per formula unit belong to no atom.", "Some are so faint that a small change of the density could remove them. Y has +1.25 e with them and about +1.14 without, so its charge is not settled.", "The basins leave out 3% of the cell, where the density is under 0.001 electrons per bohr³ or belongs to no atom.", "The remaining notes are on the crystal's structure and ground state.", "The magnetic order is undecided, since a rougher run with opposed spins, which are slight within the atomic spheres, ended near or below parallel spins and wasn't followed up. DFT often gives a metal weak moments that the real one lacks, so this one's may not be real."]}, "run_times": {"this_property": ["Our DFT code, r²SCAN single point with Bader charges (19 atoms, 6×6×6 k-mesh, spin-polarised): 56 s on 16 vCPUs (AMD EPYC)."]}}